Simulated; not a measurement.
{"formula": "KBa3NpS6", "space_group": "R-3c", "property": "magnetic ground state among collinear orders", "method": {"name": "r²SCAN+rVV10", "program": "dft", "known_error": "On compounds of Ce, Yb and the actinides in our tests, it told rightly whether a magnet has a net moment or is an antiferromagnet in 29 of 41, and gave moments to 30 of 43 that have no magnetic order."}, "notes": ["The moments are spins alone, and a site's is that within a sphere whose radius is about 0.4 of its atom's shortest bond.", "The values with spin–orbit coupling rest on a further run, with no atom moved and the spins started along c. All the others leave it out. A small change in an actinide's spin doesn't show that the coupling matters little.", "A partly filled 5f shell has several states in r²SCAN, and a calculation can end in one that is up to 0.1 eV per atom above the lowest, with another gap and another ranking of the magnetic orders.", "The moments on neptunium are the spins alone, without the orbital moment, which opposes the spin and is usually as large or larger. The real moments on neptunium, and their order, may be quite different, or they may vanish.", "r²SCAN puts the filled 5f levels of neptunium too high and the empty ones too low, so the real gap may be much wider than r²SCAN's.", "With spin–orbit coupling a gap in r²SCAN+rVV10 is usually too narrow, so it needn't be nearer the real one than the gap without."], "caution": "Some of these results are doubtful; see the notes after them.", "values": {"magnetic_order": "antiferromagnetic", "kind_of_order_is_decided_in_this_method": true, "net_moment_μB_per_formula_unit": 0.0, "site_moments_μB": {"Np": [2.38, -2.38], "S": [0.07, -0.07]}, "with_spin_orbit": {"sizes_of_spin_moments_μB": {"Np": 2.2}}, "without_it_on_the_same_k_points": {"sizes_of_spin_moments_μB": {"Np": 2.38}}, "list_of_orders": [{"order": "the ground state's order (spins opposed in all of the Np–Np pairs at 7.40 Å)", "energy_meV_per_magnetic_atom": -4.9}, {"order": "spins opposed in 2/3 of the Np–Np pairs at 7.40 Å", "energy_meV_per_magnetic_atom": -3.6}, {"order": "spins opposed in half of the Np–Np pairs at 7.40 Å", "energy_meV_per_magnetic_atom": -2.6}, {"order": "spins opposed in 1/3 of the Np–Np pairs at 7.40 Å", "energy_meV_per_magnetic_atom": -2.1}, {"order": "parallel spins", "energy_meV_per_magnetic_atom": 0}]}, "structure": {"cell": {"a": 12.06, "c": 15.102}, "sites": [["K", "6a", 0, 0, 0.25], ["Ba", "18e", 0.3682, 0, 0.25], ["Np", "6b", 0, 0, 0], ["S", "36f", 0.026, 0.1895, 0.4001]], "relaxed_in": "r²SCAN+rVV10", "starting_structure": "a guess, made by putting other elements into another crystal's structure, and relaxing or resizing it with learned potentials"}, "ground_state": {"method": "r²SCAN+rVV10", "program": "dft", "energy_above_hull_meV_per_atom": 1}, "notes_on_the_results": {"notes": ["By their coarse meshes of k-points, the list's energies can be several meV off.", "Spins are opposed in all of the Np–Np pairs at 7.40 Å and in all at 7.55 Å. The spins form alternating (101) layers, 4.3 Å apart. With its spins parallel, the net moment is 2.00 μB per formula unit, which counts the spin outside the spheres too.", "This is the lowest state found from six collinear starts. The list's distances and energies, per Np, are from rougher runs with fewer k-points, on the structure relaxed from parallel spins. With the full k-points, and relaxed only where that promised a gain, this state lies 4.9 meV per Np below parallel spins. Relaxing this order promised next to no gain, so its structure is the one to which the parallel start relaxed. The list leaves out the state without moments, which lies at +959.", "A run with spin–orbit coupling can settle in several states, so it was started both afresh and from the saved density of a run without the coupling. The start from the density gives the values with the coupling, since it ended 195 meV per Np atom below the fresh start, which had a gap of 0.12 eV. These starts can't rule out a still lower state. Each run that read the density was on the DFT code, and its time includes a repeat of the run that saved it."]}}